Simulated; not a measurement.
{"material": "amorphous SiO₂/largely crystalline HfO₂ with an oxide layer of 75% Ba and 25% W", "family": "dipole layers between amorphous silica and largely crystalline hafnia", "design": {"dopant": "W", "codopant": "Ba", "share": 75}, "added_cations_1e14_per_cm2": {"Ba": 5.44, "W": 1.81}, "method": "Learned potentials made this structure. NEP89 quenched the two films, and PET-MAD relaxed them, and then, with every mass set to 25 u, melted the middle of the stack at 5000 K, held it at 3200 K for 4.5 ps, cooled it to 1400 K in 9 ps and then to 100 K, and relaxed it. r²SCAN at 500 eV (PAW, Γ point, dipole correction) then relaxed it for up to 12 steps, towards 0.12 eV/Å. Atoms tagged 0 stayed where the potentials put them, and those tagged 2 moved as one body. The undoped stacks' and crystalline oxides' values were calculated beforehand in the DFT code, with the same PAW files. A threshold shift is the vacuum step of a blank, which is the same stack with a layer of HfO₂, less this stack's.", "check_against_measurements": "This method missed its check: for six elements, differences between mean shifts were 0.32 V off, where 0.25 was allowed and predicting no change gives 0.44. That supports a large change's direction, and not its size. The other quantities are unchecked. No measured shift was compared for Ba. No measured shift was compared for W.", "limits": "There is no silicon channel, gate metal or fixed charge, and the layer was put at the interface by hand. The potentials have no explicit long-range electrostatics. PET-MAD's energies favour large dipoles more than r²SCAN's do, so it probably exaggerates differences between layers. The slab's free faces can set its gap. The melt's height is fixed by an assumed volume for each oxide, which the added thickness mostly repeats.", "note": "This is one small glass. Its step scatters from glass to glass by 0.6 to 1.2 V, depending on the layer, so only the mean of many is a prediction. A state's shares are as the DFT code divides it among the atoms, and another division would give other shares.", "zero_of_the_shifts": "The blank only adds HfO₂ to HfO₂, which should shift nothing, yet its vacuum step lies 0.26 ± 0.05 V from that of the stack with no layer, for an unknown cause. So the zero of these shifts is unsure by about that much, and those from the blank were mostly more negative than the measured ones.", "threshold_shift_of_all_cells_V": {"mean": -1.109, "standard_error": 0.077, "cells": 126, "mean_from_the_stack_with_no_layer": -0.844}, "r2SCAN": {"vacuum_step_hafnia_less_silica_eV": -1.627, "slab_gap_eV": 2.365, "highest_filled_state_shares": {"O": 0.94, "Si": 0.05, "Hf": 0.0, "W": 0.0, "Ba": 0.02}, "lowest_empty_state_shares": {"O": 0.39, "Si": 0.0, "Hf": 0.03, "W": 0.57, "Ba": 0.0}, "threshold_shift_V": 0.244, "largest_force_left_eV_per_angstrom": 0.622, "dopants": {"Ba": {"effective_coordination_number": 5.29, "oxygen_bond_angstrom": 2.683, "share_of_its_oxygens_on_Si": 0.55, "share_of_its_oxygens_on_Hf": 0.38}, "W": {"effective_coordination_number": 4.47, "oxygen_bond_angstrom": 1.842, "share_of_its_oxygens_on_Si": 0.0, "share_of_its_oxygens_on_Hf": 0.62}}, "Si_O_Si_bridges": 44, "oxygens_on_one_Si": 8, "O_O_bonds": 0}, "structure_from_the_learned_potentials": {"cell_angstrom": [10.5, 10.5, 30.0], "elements": "O O O O O O O O Si O Si O O O Si O Si O O Si O Si O O Si Si Si O O O Si O O O Si O Si O O O Si O O O O O O O O Si Si Si Si O Si O O O O Si O O Si O Si O Si O O O Si Si Hf O O Hf Hf O O O O Hf O O O O O Hf O Hf O O O O Hf O O Hf O Hf O Hf O O O O O O Hf O O O O Hf Hf Hf O Hf O O Hf O O O Hf O Hf O O O Hf Hf O O Hf O Hf O O O Hf O Hf O O O W O O O Ba Ba O O Ba Ba O O O Ba O O W Ba", "tags": "00101010110110110010100000011110010101010110100010100010111100111010101121212222121221211112112121121212221122221211212211212212212211211112121111111111111111111111", "positions_angstrom": [[5.346, 7.885, 5.522], [6.791, 5.822, 5.923], [10.059, 5.2, 9.376], [0.037, 2.566, 6.738], [8.457, 6.212, 15.301], [3.437, 4.273, 8.157], [8.346, 4.996, 12.902], [1.665, 0.792, 5.77], [4.291, 7.165, 11.311], [6.68, 0.59, 10.488], [1.586, 2.216, 6.532], [7.829, 4.466, 10.365], [0.602, 5.7, 11.467], [2.336, 8.826, 7.268], [7.459, 10.161, 9.39], [2.072, 4.235, 12.596], [7.77, 0.373, 6.371], [4.191, 5.452, 5.898], [7.587, 2.538, 12.122], [1.474, 7.513, 7.745], [4.751, 7.946, 12.706], [8.383, 5.905, 6.192], [7.542, 0.557, 7.966], [5.347, 9.317, 7.718], [9.937, 8.491, 5.982], [5.214, 8.133, 8.833], [2.143, 9.734, 5.907], [1.158, 9.863, 10.318], [5.236, 6.035, 10.803], [4.143, 8.273, 10.037], [0.245, 6.49, 10.097], [5.153, 6.782, 7.918], [8.458, 3.424, 8.057], [3.826, 5.643, 13.762], [2.932, 2.97, 8.972], [6.267, 6.144, 13.928], [5.375, 6.476, 6.321], [8.185, 7.765, 13.131], [8.534, 5.994, 7.817], [2.772, 6.749, 11.713], [9.028, 3.075, 6.559], [7.621, 10.414, 12.898], [1.714, 3.489, 10.046], [8.937, 9.77, 6.072], [10.05, 3.349, 11.635], [9.098, 7.178, 5.445], [3.725, 9.862, 5.466], [1.899, 6.135, 6.965], [8.99, 10.07, 9.88], [8.52, 4.809, 8.928], [7.883, 6.311, 13.802], [2.922, 4.879, 6.726], [5.168, 9.394, 6.09], [10.449, 7.977, 7.436], [8.744, 9.307, 13.294], [0.84, 8.941, 5.203], [6.714, 8.661, 9.453], [9.848, 7.757, 10.425], [10.023, 9.525, 12.315], [10.219, 9.351, 10.676], [6.382, 10.398, 5.657], [2.355, 1.893, 7.918], [2.319, 5.869, 13.033], [4.023, 2.335, 9.915], [6.794, 1.044, 12.07], [8.192, 1.866, 5.863], [4.852, 6.948, 14.044], [2.261, 3.598, 5.934], [1.543, 7.03, 9.274], [8.988, 4.465, 5.708], [0.976, 4.099, 11.354], [8.496, 3.84, 11.763], [3.98, 2.387, 24.372], [4.423, 9.279, 19.14], [2.691, 4.14, 24.742], [5.536, 7.608, 19.587], [1.314, 4.139, 23.272], [0.192, 9.39, 22.975], [7.972, 5.883, 22.781], [7.966, 9.384, 22.781], [4.244, 2.37, 18.923], [3.976, 9.387, 24.372], [6.761, 2.416, 19.265], [5.445, 5.888, 22.974], [5.13, 7.638, 24.793], [6.822, 4.227, 21.086], [2.718, 9.388, 22.789], [5.635, 4.224, 19.432], [4.118, 4.08, 20.769], [0.324, 4.121, 19.423], [4.133, 0.681, 20.76], [7.936, 7.636, 24.733], [6.848, 0.552, 21.07], [9.575, 5.741, 18.94], [1.313, 7.64, 23.274], [9.388, 7.606, 20.73], [2.685, 0.638, 24.744], [2.969, 9.366, 20.671], [1.634, 7.616, 21.063], [3.982, 5.887, 24.37], [9.367, 0.625, 20.882], [6.565, 4.139, 23.267], [6.89, 5.894, 19.062], [10.377, 7.64, 24.797], [5.132, 4.138, 24.794], [2.688, 7.64, 24.745], [1.587, 0.665, 21.122], [9.371, 4.142, 20.923], [9.225, 9.387, 24.365], [2.722, 5.891, 22.788], [0.194, 2.39, 22.976], [5.441, 9.39, 22.977], [4.376, 5.954, 19.054], [9.227, 2.389, 24.365], [5.666, 0.476, 19.399], [0.311, 0.617, 19.382], [5.128, 0.639, 24.796], [2.911, 2.359, 20.713], [7.935, 0.64, 24.73], [10.375, 0.639, 24.794], [0.404, 7.67, 19.177], [6.91, 9.279, 19.102], [7.938, 4.141, 24.742], [6.856, 7.608, 21.118], [6.558, 0.64, 23.264], [7.969, 2.397, 22.782], [8.302, 9.358, 20.642], [0.197, 5.891, 22.981], [10.379, 4.137, 24.796], [1.616, 9.433, 19.215], [1.312, 0.639, 23.272], [9.226, 5.887, 24.368], [5.59, 0.886, 17.237], [1.59, 4.126, 21.115], [6.561, 7.639, 23.264], [4.141, 7.6, 21.01], [2.948, 5.892, 20.665], [5.596, 3.721, 17.08], [3.054, 1.154, 16.471], [2.72, 2.386, 22.79], [8.297, 5.881, 20.619], [5.442, 2.39, 22.976], [8.245, 2.38, 20.664], [9.578, 2.421, 19.106], [1.469, 6.634, 14.138], [3.003, 3.506, 16.628], [1.381, 2.308, 16.553], [9.284, 9.509, 14.794], [1.635, 5.845, 19.135], [9.592, 9.437, 18.999], [3.405, 0.147, 11.024], [8.353, 8.428, 16.761], [0.5, 0.877, 17.262], [4.461, 7.614, 15.424], [4.948, 3.822, 11.875], [2.622, 6.086, 16.539], [0.458, 3.786, 17.215], [0.9, 2.245, 14.916], [1.648, 2.377, 19.151], [1.281, 9.118, 15.035], [5.326, 1.306, 12.606], [0.509, 7.743, 17.219], [4.44, 2.29, 17.133], [8.381, 4.291, 16.802]]}, "structure_after_r2SCAN": {"cell_angstrom": [10.5, 10.5, 30.0], "elements": "O O O O O O O O Si O Si O O O Si O Si O O Si O Si O O Si Si Si O O O Si O O O Si O Si O O O Si O O O O O O O O Si Si Si Si O Si O O O O Si O O Si O Si O Si O O O Si Si Hf O O Hf Hf O O O O Hf O O O O O Hf O Hf O O O O Hf O O Hf O Hf O Hf O O O O O O Hf O O O O Hf Hf Hf O Hf O O Hf O O O Hf O Hf O O O Hf Hf O O Hf O Hf O O O Hf O Hf O O O W O O O Ba Ba O O Ba Ba O O O Ba O O W Ba", "tags": "00101010110110110010100000011110010101010110100010100010111100111010101121212222121221211112112121121212221122221211212211212212212211211112121111111111111111111111", "positions_angstrom": [[5.346, 7.885, 5.522], [6.791, 5.822, 5.923], [10.031, 5.188, 9.44], [0.037, 2.566, 6.738], [8.291, 6.183, 15.093], [3.437, 4.273, 8.157], [8.507, 4.95, 12.769], [1.665, 0.792, 5.77], [4.479, 7.116, 11.222], [6.621, 0.687, 10.399], [1.586, 2.216, 6.532], [7.785, 4.383, 10.323], [0.77, 5.632, 11.419], [2.336, 8.826, 7.268], [7.428, 10.187, 9.382], [2.009, 3.994, 12.587], [7.77, 0.373, 6.371], [4.191, 5.452, 5.898], [7.601, 2.487, 12.137], [1.474, 7.513, 7.745], [4.635, 7.741, 12.769], [8.383, 5.905, 6.192], [7.542, 0.557, 7.966], [5.347, 9.317, 7.718], [9.937, 8.491, 5.982], [5.214, 8.133, 8.833], [2.143, 9.734, 5.907], [1.094, 9.807, 10.471], [5.702, 6.35, 10.599], [4.116, 8.294, 10.053], [0.262, 6.473, 10.114], [5.153, 6.782, 7.918], [8.458, 3.424, 8.057], [3.799, 5.387, 13.77], [2.932, 2.97, 8.972], [6.241, 5.783, 13.548], [5.375, 6.476, 6.321], [7.936, 7.692, 12.946], [8.534, 5.994, 7.817], [3.188, 6.097, 11.424], [9.028, 3.075, 6.559], [7.351, 10.323, 12.765], [1.693, 3.44, 9.979], [8.937, 9.77, 6.072], [10.043, 3.251, 11.507], [9.098, 7.178, 5.445], [3.725, 9.862, 5.466], [1.899, 6.135, 6.965], [8.938, 10.052, 9.933], [8.52, 4.809, 8.928], [7.818, 6.201, 13.568], [2.922, 4.879, 6.726], [5.168, 9.394, 6.09], [10.449, 7.977, 7.436], [8.469, 9.238, 13.197], [0.84, 8.941, 5.203], [6.69, 8.71, 9.468], [9.832, 7.697, 10.501], [9.835, 9.45, 12.364], [10.136, 9.311, 10.747], [6.382, 10.398, 5.657], [2.355, 1.893, 7.918], [2.397, 5.636, 12.827], [4.039, 2.331, 9.883], [6.684, 1.075, 11.986], [8.192, 1.866, 5.863], [4.894, 6.602, 13.972], [2.261, 3.598, 5.934], [1.53, 7.046, 9.282], [8.988, 4.465, 5.708], [0.974, 3.987, 11.3], [8.511, 3.748, 11.676], [3.586, 1.652, 23.91], [3.97, 8.569, 18.694], [2.298, 3.405, 24.28], [5.09, 6.895, 19.143], [0.921, 3.404, 22.81], [-0.201, 8.654, 22.514], [7.579, 5.147, 22.32], [7.573, 8.649, 22.319], [3.785, 1.513, 18.434], [3.583, 8.652, 23.911], [6.301, 1.664, 18.852], [5.052, 5.153, 22.512], [4.737, 6.902, 24.331], [6.406, 3.504, 20.616], [2.325, 8.652, 22.328], [5.223, 3.504, 18.939], [3.694, 3.33, 20.254], [-0.113, 3.406, 18.988], [3.707, -0.046, 20.373], [7.543, 6.901, 24.272], [6.428, -0.164, 20.644], [9.157, 5.051, 18.504], [0.92, 6.905, 22.812], [8.945, 6.895, 20.291], [2.292, -0.098, 24.282], [2.53, 8.648, 20.205], [1.21, 6.891, 20.579], [3.589, 5.152, 23.908], [8.944, -0.103, 20.42], [6.172, 3.404, 22.805], [6.465, 5.16, 18.59], [9.984, 6.905, 24.335], [4.739, 3.403, 24.333], [2.295, 6.905, 24.284], [1.158, -0.042, 20.646], [8.949, 3.431, 20.475], [8.832, 8.652, 23.903], [2.329, 5.156, 22.327], [-0.199, 1.654, 22.514], [5.048, 8.654, 22.515], [3.946, 5.245, 18.601], [8.834, 1.653, 23.904], [5.206, -0.216, 19.012], [-0.128, -0.099, 18.907], [4.735, -0.096, 24.335], [2.48, 1.632, 20.238], [7.542, -0.095, 24.268], [9.982, -0.097, 24.332], [-0.04, 6.946, 18.689], [6.44, 8.591, 18.726], [7.545, 3.406, 24.281], [6.426, 6.86, 20.664], [6.165, -0.096, 22.803], [7.575, 1.661, 22.32], [7.89, 8.636, 20.189], [-0.196, 5.155, 22.519], [9.986, 3.402, 24.334], [1.181, 8.744, 18.755], [0.918, -0.096, 22.81], [8.833, 5.151, 23.906], [5.222, 0.151, 16.764], [1.177, 3.387, 20.668], [6.168, 6.904, 22.802], [3.71, 6.877, 20.56], [2.529, 5.155, 20.2], [5.184, 3.002, 16.713], [2.656, 0.495, 15.931], [2.327, 1.65, 22.328], [7.863, 5.169, 20.162], [5.049, 1.654, 22.514], [7.82, 1.658, 20.201], [9.144, 1.699, 18.664], [1.586, 6.594, 13.81], [2.598, 2.85, 16.277], [0.969, 1.74, 16.14], [8.844, 9.414, 14.73], [1.212, 5.085, 18.698], [9.15, 8.719, 18.51], [3.344, 0.198, 11.032], [7.266, 8.374, 16.26], [0.145, 0.243, 16.809], [4.941, 7.14, 15.46], [5.102, 3.945, 11.495], [2.392, 5.5, 16.218], [-0.035, 3.144, 16.788], [0.537, 1.691, 14.49], [1.22, 1.7, 18.672], [0.803, 8.764, 14.99], [5.239, 1.442, 12.519], [0.337, 6.972, 16.818], [4.048, 1.53, 16.656], [7.959, 4.076, 16.304]]}, "run_times": ["melt and quench of 2 cells with the learned potential PET-MAD, 64 runs (164 atoms): 1,806 to 5,911 s each on 4 vCPUs (AMD EPYC, Intel Xeon).", "r²SCAN relaxation, 127 runs (164 atoms): 127 to 850 s each on 16 vCPUs (AMD EPYC, Intel Xeon).", "HSE06 single point, 4 runs (164 atoms): 457 to 719 s each on 16 vCPUs (AMD EPYC)."]}